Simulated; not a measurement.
{"formula": "Pb8MnSi6O21", "space_group": "R-3c", "property": "band gap", "method": {"name": "HSE06, without phonons or spin–orbit coupling, but for the values that name the coupling", "program": "dft", "known_error": "In our tests on 44 magnetic insulators of 3d metals, HSE06 missed the measured gap, mostly an edge of absorption, by 0.7 eV on average, and was usually too wide."}, "notes": ["The least direct gap is taken within one spin.", "Excitations within a partly filled d shell can absorb light far below this gap.", "That is with the moments along c, and is only an estimate, since a magnet's band edges may be other states in the two methods.", "Coordinates of k are in the reciprocal axes of the conventional cell.", "The remaining notes are on the crystal's structure and ground state.", "r²SCAN+U can choose the wrong magnetic order, or give one to a crystal that really has none."], "caution": "The crystal's structure or ground state is in some doubt; see the notes after the results.", "values": {"band_gap_eV": 3.76, "gap_type": "indirect", "valence_top_at": "zone-boundary point k = (0, 0.5, 1)", "conduction_bottom_at": "Γ", "least_direct_gap_eV": 3.82, "least_direct_gap_at": "Γ", "band_gap_with_spin_orbit_eV": 3.7, "sizes_of_the_largest_moments_within_atomic_spheres_μB": {"Mn": 4.32}}, "structure": {"cell": {"a": 9.843, "c": 38.44}, "sites": [["Pb", "12c", 0, 0, 0.1628], ["Pb", "36f", 0.0211, 0.2573, 0.4604], ["Mn", "6a", 0, 0, 0.25], ["Si", "36f", -0.004, 0.398, 0.9511], ["O", "18e", 0.387, 0, 0.25], ["O", "36f", -0.047, 0.3786, 0.1823], ["O", "36f", 0.0394, 0.186, 0.2121], ["O", "36f", 0.0613, 0.4767, 0.057]], "relaxed_in": "r²SCAN+U (U = 1.7 eV on Mn)", "starting_structure": "a calculated one from the Materials Project"}, "ground_state": {"method": "r²SCAN+U", "program": "dft", "energy_above_hull_meV_per_atom": 0, "band_gap_eV": 3.0, "band_gap_with_spin_orbit_eV": 2.94, "magnetic_order": "ferromagnetic", "kind_of_order_is_decided_in_this_method": false}, "notes_on_the_results": {"notes": ["Both edges belong to the majority spin.", "The gap with spin–orbit coupling is HSE06's, less the 0.06 eV that the coupling takes from the gap in r²SCAN+U on this structure.", "The remaining notes are on the crystal's structure and ground state.", "The crystal's relaxation moved far from the starting structure.", "The magnetic order is undecided, since the lowest states are too close to rank with confidence. The spins lie 8.6 Å or more apart and hardly couple, so they would be paramagnetic at all but the lowest temperatures.", "The gap depends on the order: in r²SCAN+U and on the same k-points, another state, with opposed spins and no net moment, has a gap that is 0.06 eV wider."]}, "run_times": {"this_property": ["HSE06 single point with band energies (72 atoms, 4 k-points, bands at 2 k-points, spin-polarised): 2.0 min on 32 vCPUs (Intel Xeon)."]}}